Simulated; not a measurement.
{"formula": "Mg3Rh4B2", "space_group": "P2/m", "property": "Bader charges", "method": {"name": "r²SCAN, with Bader's analysis of the density", "program": "our DFT code", "known_error": "In our tests on over 100 crystals, our DFT code's and VASP's mean charges of an element differed by 0.01 e in the median, and by about 0.3 e at most, in perchlorates, where our DFT code's match a calculation with all the electrons."}, "notes": ["Sites are numbered by element in the order of the structure's list, and are given only where an element's atoms differ by 0.05 e or more.", "A Bader charge is not an oxidation state: in a salt it's usually smaller, and in an alloy it also counts how the atoms share the space.", "Our own script averages the atoms' charges, and gives any maximum of the density on a bond between two like atoms of a non-metal or metalloid to those atoms.", "Electrons between the atoms, as in an electride, count as an atom's unless the density has a maximum there."], "structure": {"cell": {"a": 6.417, "b": 2.918, "c": 6.692, "beta": 111.1}, "sites": [["Mg", "1a", 0, 0, 0], ["Mg", "2m", 0.2722, 0, 0.4701], ["Rh", "2n", 0.1169, 0.5, 0.7226], ["Rh", "2n", 0.4086, 0.5, 0.1626], ["B", "2m", 0.3528, 0, 0.894]], "relaxed_in": "r²SCAN", "starting_structure": "a calculated one from the Open Quantum Materials Database"}, "values": {"mean_charges_e": {"Mg": 1.58, "Rh": -1.19, "B": 0.0}, "charges_of_unlike_sites_e": {"Rh1": -1.27, "Rh2": -1.1}, "mean_basin_volumes_Å3": {"Mg": 5.5, "Rh": 21.6, "B": 7.0}}, "ground_state": {"method": "r²SCAN", "program": "our DFT code", "energy_above_hull_meV_per_atom": 23, "magnetic_order": "none"}, "run_times": {"this_property": ["Our DFT code, r²SCAN single point with Bader charges (9 atoms, 784 k-points): 14 s on 16 vCPUs (AMD EPYC)."]}}